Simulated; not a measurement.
{"material": "amorphous SiO₂/largely crystalline HfO₂ with an oxide layer of 75% Sn and 25% Ag", "family": "dipole layers between amorphous silica and largely crystalline hafnia", "design": {"dopant": "Sn", "codopant": "Ag", "share": 25}, "added_cations_1e14_per_cm2": {"Ag": 1.81, "Sn": 5.44}, "method": "Learned potentials made this structure. NEP89 quenched the two films, and PET-MAD relaxed them, and then, with every mass set to 25 u, melted the middle of the stack at 5000 K, held it at 3200 K for 4.5 ps, cooled it to 1400 K in 9 ps and then to 100 K, and relaxed it. r²SCAN at 500 eV (PAW, Γ point, dipole correction) then relaxed it for up to 12 steps, towards 0.12 eV/Å. Atoms tagged 0 stayed where the potentials put them, and those tagged 2 moved as one body. The undoped stacks' and crystalline oxides' values were calculated beforehand in the DFT code, with the same PAW files. A threshold shift is the vacuum step of a blank, which is the same stack with a layer of HfO₂, less this stack's.", "check_against_measurements": "This method missed its check: for six elements, differences between mean shifts were 0.32 V off, where 0.25 was allowed and predicting no change gives 0.44. That supports a large change's direction, and not its size. The other quantities are unchecked. No measured shift was compared for Ag. No measured shift was compared for Sn.", "limits": "There is no silicon channel, gate metal or fixed charge, and the layer was put at the interface by hand. The potentials have no explicit long-range electrostatics. PET-MAD's energies favour large dipoles more than r²SCAN's do, so it probably exaggerates differences between layers. The slab's free faces can set its gap. The melt's height is fixed by an assumed volume for each oxide, which the added thickness mostly repeats.", "note": "This is one small glass. Its step scatters from glass to glass by 0.6 to 1.2 V, depending on the layer, so only the mean of many is a prediction. A state's shares are as the DFT code divides it among the atoms, and another division would give other shares.", "zero_of_the_shifts": "The blank only adds HfO₂ to HfO₂, which should shift nothing, yet its vacuum step lies 0.26 ± 0.05 V from that of the stack with no layer, for an unknown cause. So the zero of these shifts is unsure by about that much, and those from the blank were mostly more negative than the measured ones. This layer's mean shift is negative from the blank and positive from the stack with no layer, so the calculation doesn't show which way it moves a threshold.", "threshold_shift_of_all_cells_V": {"mean": -0.268, "standard_error": 0.071, "cells": 116, "mean_from_the_stack_with_no_layer": 0.018}, "r2SCAN": {"vacuum_step_hafnia_less_silica_eV": 0.506, "slab_gap_eV": 2.265, "highest_filled_state_shares": {"O": 0.96, "Si": 0.0, "Hf": 0.04, "Sn": 0.0, "Ag": 0.0}, "lowest_empty_state_shares": {"O": 0.54, "Si": 0.05, "Hf": 0.02, "Sn": 0.26, "Ag": 0.13}, "threshold_shift_V": -1.889, "largest_force_left_eV_per_angstrom": 0.357, "dopants": {"Ag": {"effective_coordination_number": 3.37, "oxygen_bond_angstrom": 2.317, "share_of_its_oxygens_on_Si": 0.88, "share_of_its_oxygens_on_Hf": 0.12}, "Sn": {"effective_coordination_number": 4.83, "oxygen_bond_angstrom": 2.011, "share_of_its_oxygens_on_Si": 0.56, "share_of_its_oxygens_on_Hf": 0.4}}, "Si_O_Si_bridges": 40, "oxygens_on_one_Si": 16, "O_O_bonds": 0}, "structure_from_the_learned_potentials": {"cell_angstrom": [10.5, 10.5, 29.0], "elements": "O O O O O O O O Si O Si O O O Si O Si O O Si O Si O O Si Si Si O O O Si O O O Si O Si O O O Si O O O O O O O O Si Si Si Si O Si O O O O Si O O Si O Si O Si O O O Si Si Hf O O Hf Hf O O O O Hf O O O O O Hf O Hf O O O O Hf O O Hf O Hf O Hf O O O O O O Hf O O O O Hf Hf Hf O Hf O O Hf O O O Hf O Hf O O O Hf Hf O O Hf O Hf O O O Hf O Hf O O O O Sn O Sn Sn Sn O Ag O O O Sn O O Ag Sn O O O", "tags": "001010101101101100101000000111100101010101101000101000101111001110101011212122221212212111121121211212122211222212112122112122122122112111121211111111111111111111111", "positions_angstrom": [[5.346, 7.885, 5.467], [6.791, 5.822, 5.868], [8.603, 10.442, 10.4], [0.037, 2.566, 6.683], [2.16, 8.189, 11.863], [3.437, 4.273, 8.102], [7.26, 4.824, 9.86], [1.665, 0.792, 5.715], [3.346, 4.712, 14.928], [6.177, 0.793, 10.093], [1.586, 2.216, 6.477], [3.623, 4.047, 13.441], [10.098, 0.321, 12.758], [2.336, 8.826, 7.214], [7.285, 10.284, 9.431], [1.832, 3.432, 9.988], [7.77, 0.373, 6.316], [4.191, 5.452, 5.844], [4.758, 2.214, 11.971], [1.474, 7.513, 7.69], [3.744, 0.036, 10.952], [8.383, 5.905, 6.137], [7.542, 0.557, 7.912], [5.347, 9.317, 7.664], [9.937, 8.491, 5.927], [5.214, 8.133, 8.778], [2.143, 9.734, 5.852], [9.892, 4.543, 9.737], [10.099, 5.807, 16.427], [4.26, 8.036, 10.01], [10.037, 0.39, 11.105], [5.153, 6.782, 7.863], [8.458, 3.424, 8.003], [0.402, 4.148, 12.071], [2.932, 2.97, 8.917], [3.896, 0.433, 16.748], [5.375, 6.476, 6.266], [10.44, 6.832, 14.083], [8.534, 5.994, 7.762], [10.211, 7.48, 11.236], [9.028, 3.075, 6.505], [4.982, 7.314, 12.73], [5.704, 4.674, 11.894], [8.937, 9.77, 6.017], [7.79, 3.03, 11.794], [9.098, 7.178, 5.391], [3.725, 9.862, 5.412], [1.899, 6.135, 6.91], [0.596, 9.829, 10.464], [8.52, 4.809, 8.873], [0.781, 6.426, 15.445], [2.922, 4.879, 6.671], [5.168, 9.394, 6.035], [10.449, 7.977, 7.382], [7.398, 2.162, 13.129], [0.84, 8.941, 5.148], [6.754, 8.734, 9.437], [10.32, 1.933, 10.623], [1.665, 7.676, 15.934], [0.331, 3.47, 10.597], [6.382, 10.398, 5.602], [2.355, 1.893, 7.864], [1.064, 8.271, 10.695], [4.258, 2.282, 9.51], [4.733, 1.238, 10.707], [8.192, 1.866, 5.808], [6.11, 10.335, 14.131], [2.261, 3.598, 5.88], [1.524, 7.487, 9.314], [8.988, 4.465, 5.653], [7.255, 4.574, 11.491], [5.007, 3.544, 12.836], [3.863, 2.358, 23.426], [4.456, 5.794, 15.226], [2.574, 4.111, 23.796], [2.944, 9.089, 16.497], [1.197, 4.109, 22.327], [0.075, 9.36, 22.03], [7.855, 5.853, 21.836], [7.849, 9.354, 21.835], [9.476, 0.81, 16.503], [3.86, 9.358, 23.427], [0.868, 2.68, 15.431], [5.328, 5.858, 22.029], [5.014, 7.608, 23.848], [6.844, 6.136, 17.864], [2.601, 9.358, 21.844], [5.407, 4.349, 18.501], [6.327, 0.769, 15.456], [7.946, 5.375, 16.406], [6.642, 3.928, 19.995], [7.819, 7.606, 23.788], [6.546, 0.627, 20.204], [1.7, 0.165, 15.281], [1.196, 7.61, 22.328], [6.518, 7.876, 20.102], [2.568, 0.608, 23.798], [2.513, 9.451, 19.768], [1.777, 7.574, 20.134], [3.865, 5.858, 23.424], [6.572, 9.507, 18.079], [6.448, 4.109, 22.322], [7.269, 6.255, 14.864], [10.26, 7.61, 23.852], [5.016, 4.108, 23.849], [2.571, 7.611, 23.8], [9.106, 0.708, 19.817], [1.418, 3.987, 20.263], [9.108, 9.358, 23.419], [2.605, 5.862, 21.843], [0.078, 2.36, 22.03], [5.324, 9.36, 22.032], [1.604, 5.121, 17.941], [9.11, 2.359, 23.42], [5.25, 0.605, 18.419], [10.385, 0.191, 18.356], [5.011, 0.609, 23.851], [2.801, 2.453, 19.724], [7.818, 0.61, 23.784], [10.258, 0.609, 23.848], [5.614, 7.679, 18.27], [6.225, 3.075, 13.85], [7.821, 4.111, 23.797], [4.814, 8.187, 16.223], [6.441, 0.61, 22.319], [7.852, 2.367, 21.836], [7.811, 9.477, 19.713], [0.08, 5.861, 22.035], [10.262, 4.107, 23.85], [1.252, 0.547, 20.116], [1.195, 0.609, 22.326], [9.11, 5.857, 23.422], [6.863, 0.658, 12.874], [9.41, 9.034, 18.619], [6.444, 7.61, 22.318], [4.297, 6.147, 18.624], [2.485, 5.658, 19.632], [7.081, 1.696, 18.065], [1.577, 9.647, 17.927], [2.603, 2.356, 21.844], [0.261, 3.816, 17.308], [5.325, 2.36, 22.031], [8.033, 2.417, 19.729], [8.208, 5.648, 12.189], [6.53, 3.874, 16.724], [9.499, 3.324, 18.759], [8.59, 2.059, 14.234], [4.04, 8.808, 11.914], [3.818, 0.6, 19.857], [5.617, 7.3, 14.584], [7.609, 2.136, 16.208], [10.137, 5.912, 12.426], [4.591, 9.947, 13.665], [6.24, 2.753, 8.434], [3.562, 3.486, 15.968], [8.98, 3.622, 16.198], [3.882, 4.144, 19.953], [10.4, 1.069, 14.686], [1.804, 5.24, 14.968], [1.567, 2.18, 17.949], [8.469, 8.582, 12.694], [2.589, 1.818, 16.198], [3.947, 8.928, 18.434], [4.482, 2.5, 18.304], [6.917, 8.919, 14.265]]}, "structure_after_r2SCAN": {"cell_angstrom": [10.5, 10.5, 29.0], "elements": "O O O O O O O O Si O Si O O O Si O Si O O Si O Si O O Si Si Si O O O Si O O O Si O Si O O O Si O O O O O O O O Si Si Si Si O Si O O O O Si O O Si O Si O Si O O O Si Si Hf O O Hf Hf O O O O Hf O O O O O Hf O Hf O O O O Hf O O Hf O Hf O Hf O O O O O O Hf O O O O Hf Hf Hf O Hf O O Hf O O O Hf O Hf O O O Hf Hf O O Hf O Hf O O O Hf O Hf O O O O Sn O Sn Sn Sn O Ag O O O Sn O O Ag Sn O O O", "tags": "001010101101101100101000000111100101010101101000101000101111001110101011212122221212212111121121211212122211222212112122112122122122112111121211111111111111111111111", "positions_angstrom": [[5.346, 7.885, 5.467], [6.791, 5.822, 5.868], [8.502, 10.454, 10.351], [0.037, 2.566, 6.683], [1.954, 8.132, 11.844], [3.437, 4.273, 8.102], [7.216, 4.826, 9.792], [1.665, 0.792, 5.715], [3.007, 4.591, 14.701], [6.042, 0.682, 10.009], [1.586, 2.216, 6.477], [3.356, 3.958, 13.218], [9.971, 0.214, 12.669], [2.336, 8.826, 7.214], [7.222, 10.237, 9.404], [1.812, 3.397, 9.984], [7.77, 0.373, 6.316], [4.191, 5.452, 5.844], [4.509, 2.078, 11.896], [1.474, 7.513, 7.69], [3.562, -0.038, 10.734], [8.383, 5.905, 6.137], [7.542, 0.557, 7.912], [5.347, 9.317, 7.664], [9.937, 8.491, 5.927], [5.214, 8.133, 8.778], [2.143, 9.734, 5.852], [9.876, 4.492, 9.732], [9.715, 5.641, 16.208], [4.193, 8.004, 9.94], [9.936, 0.301, 11.048], [5.153, 6.782, 7.863], [8.458, 3.424, 8.003], [0.306, 4.068, 12.058], [2.932, 2.97, 8.917], [3.53, 0.286, 16.527], [5.375, 6.476, 6.266], [10.168, 6.806, 13.938], [8.534, 5.994, 7.762], [10.104, 7.255, 11.006], [9.028, 3.075, 6.505], [4.729, 7.235, 12.59], [5.479, 4.553, 11.672], [8.937, 9.77, 6.017], [7.538, 2.877, 11.594], [9.098, 7.178, 5.391], [3.725, 9.862, 5.412], [1.899, 6.135, 6.91], [0.44, 9.711, 10.364], [8.52, 4.809, 8.873], [0.448, 6.263, 15.326], [2.922, 4.879, 6.671], [5.168, 9.394, 6.035], [10.449, 7.977, 7.382], [7.137, 2.046, 12.955], [0.84, 8.941, 5.148], [6.738, 8.67, 9.402], [10.301, 1.85, 10.581], [1.276, 7.522, 15.828], [0.302, 3.384, 10.589], [6.382, 10.398, 5.602], [2.355, 1.893, 7.864], [0.905, 8.163, 10.628], [4.264, 2.275, 9.449], [4.603, 1.139, 10.607], [8.192, 1.866, 5.808], [5.767, 10.293, 13.953], [2.261, 3.598, 5.88], [1.532, 7.435, 9.288], [8.988, 4.465, 5.653], [7.067, 4.456, 11.392], [4.768, 3.466, 12.666], [3.32, 2.152, 23.21], [4.134, 5.651, 15.022], [2.031, 3.905, 23.58], [2.516, 8.984, 16.346], [0.654, 3.904, 22.111], [-0.468, 9.154, 21.814], [7.312, 5.647, 21.62], [7.307, 9.149, 21.619], [9.071, 0.672, 16.32], [3.317, 9.152, 23.211], [0.522, 2.564, 15.269], [4.785, 5.653, 21.813], [4.471, 7.402, 23.632], [6.393, 5.964, 17.694], [2.058, 9.152, 21.628], [4.913, 4.169, 18.29], [5.918, 0.763, 15.242], [7.539, 5.222, 16.286], [6.137, 3.715, 19.758], [7.276, 7.401, 23.572], [6.056, 0.431, 19.987], [1.356, 0.037, 15.136], [0.654, 7.405, 22.112], [6.014, 7.692, 19.889], [2.026, 0.402, 23.582], [2.033, 9.263, 19.574], [1.29, 7.382, 19.889], [3.322, 5.652, 23.208], [6.113, 9.325, 17.876], [5.906, 3.904, 22.106], [6.965, 6.261, 14.783], [9.717, 7.405, 23.636], [4.473, 3.903, 23.633], [2.028, 7.405, 23.584], [8.609, 0.509, 19.643], [0.919, 3.796, 20.009], [8.565, 9.152, 23.203], [2.062, 5.656, 21.627], [-0.465, 2.155, 21.814], [4.781, 9.154, 21.816], [1.205, 4.948, 17.67], [8.567, 2.153, 23.204], [4.799, 0.426, 18.254], [9.923, 0.038, 18.208], [4.468, 0.404, 23.635], [2.332, 2.277, 19.553], [7.275, 0.405, 23.568], [9.715, 0.403, 23.632], [5.136, 7.496, 18.088], [6.011, 3.04, 13.661], [7.278, 3.906, 23.581], [4.366, 8.056, 16.033], [5.898, 0.404, 22.103], [7.309, 2.161, 21.62], [7.34, 9.287, 19.511], [-0.462, 5.655, 21.819], [9.72, 3.902, 23.634], [0.747, 0.344, 19.918], [0.652, 0.404, 22.11], [8.567, 5.651, 23.206], [6.563, 0.553, 12.703], [8.94, 8.875, 18.383], [5.901, 7.404, 22.102], [3.82, 5.972, 18.419], [2.002, 5.478, 19.422], [6.633, 1.508, 17.86], [1.122, 9.51, 17.739], [2.06, 2.15, 21.628], [-0.156, 3.616, 17.143], [4.782, 2.154, 21.815], [7.548, 2.225, 19.541], [8.027, 5.427, 12.22], [6.144, 3.723, 16.531], [9.024, 3.093, 18.538], [8.307, 1.9, 14.054], [3.82, 8.761, 11.782], [3.327, 0.43, 19.654], [5.258, 7.211, 14.457], [7.246, 2.004, 16.048], [9.941, 5.813, 12.277], [4.265, 9.91, 13.452], [6.262, 2.716, 8.452], [3.187, 3.378, 15.752], [8.594, 3.49, 15.99], [3.405, 3.968, 19.749], [10.088, 0.934, 14.549], [1.468, 5.153, 14.683], [1.13, 1.987, 17.76], [8.552, 8.278, 14.364], [2.243, 1.709, 16.07], [3.498, 8.778, 18.256], [3.989, 2.32, 18.076], [6.518, 8.879, 14.222]]}, "run_times": ["melt and quench of 2 cells with the learned potential PET-MAD, 64 runs (165 atoms): 2,189 to 5,012 s each on 4 vCPUs (AMD EPYC, Intel Xeon).", "r²SCAN relaxation, 127 runs (165 atoms): 136 to 1,533 s each on 16 vCPUs (AMD EPYC, Intel Xeon).", "HSE06 single point, 4 runs (165 atoms): 758 to 1,166 s each on 16 vCPUs (Intel Xeon)."]}